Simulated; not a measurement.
{"formula": "UIr2Ge2", "space_group": "P4/nmm", "property": "phonon-limited electrical resistivity", "method": {"name": "An attempt at harmonic phonons and their coupling to each spin's electrons by linear response in PBEsol, without spin–orbit coupling", "program": "dft", "known_error": "It leaves out magnons and disorder of the spins, and in our tests it gave 0.24 to 0.79 times the measured resistivities of seven magnets that are ordered at 300 K, and Fe's current a polarisation of 21%, against 77% measured in a film (arXiv:2412.20531), but no crystal in those tests has f electrons among its bands."}, "notes": ["It's in PBEsol since we don't run r²SCAN's linear response on magnets.", "The remaining notes are on the crystal's structure and ground state.", "A partly filled 5f shell has several states in r²SCAN, and a calculation can end in one that is up to 0.1 eV per atom above the lowest, with another gap and another ranking of the magnetic orders. In our tests, r²SCAN's volumes for metals with moments on uranium ran from 4% too small to 7% too large.", "DFT can miss strong correlation in the 5f bands of uranium, so the real states at the Fermi level may be quite different.", "r²SCAN can give a metal moments that are too large, or that the real one lacks, and can choose the wrong order."], "caution": "The crystal's structure or ground state is in some doubt; see the notes after the results.", "values": {"resistivity_300K_microohm_cm": null}, "structure": {"origin_choice": 2, "cell": {"a": 4.23, "c": 10.027}, "sites": [["U", "2c", 0.25, 0.25, 0.2545], ["Ir", "2a", 0.75, 0.25, 0], ["Ir", "2c", 0.25, 0.25, 0.628], ["Ge", "2b", 0.75, 0.25, 0.5], ["Ge", "2c", 0.25, 0.25, 0.8677]], "relaxed_in": "r²SCAN", "starting_structure": "a calculated one from the Materials Project"}, "ground_state": {"method": "r²SCAN", "program": "dft", "energy_above_hull_meV_per_atom": 0, "magnetic_order": "antiferromagnetic"}, "notes_on_the_results": {"notes": ["No value is given. In PBEsol it has an imaginary harmonic phonon, of 0.7i meV at q = (0.5, 0.5, 0) in the reciprocal axes of the cell that is given, which is small enough to be an error of the meshes or the functional. Over the two modes of that frequency, Ge has 43% of the atoms' mean square displacement, Ir 39% and U 18%. That displacement is 58% in the plane of a and b and 42% along c. Of the mean square motion between Ge and its nearest neighbours (Ir), nearly all is across the bonds. There were 2 runs, in which the phonons' mesh, the k-points and the Fermi surface's mesh stood for supercells of the following widths. At 12, 35 and 94 Å, a calculated phonon was imaginary, at 0.5i meV. At 12, 47 and 94 Å, a calculated phonon was imaginary, at 0.7i meV. For the linear response, the crystal was first relaxed again in PBEsol, where its volume is 3.7% smaller and its cell's proportions change by 3%. The moments within its atoms' spheres are 28% below the ground state's. PBEsol treats the f electrons of U as ordinary band electrons, which is wrong where they are nearly localised.", "The remaining notes are on the crystal's structure and ground state.", "The ground state's moments on uranium are the spins alone, without the orbital moments that spin–orbit coupling brings. The real moments on uranium, and their order, may be quite different, and in many such metals they vanish."]}, "run_times": {"this_property": ["PBEsol single point, 2 runs (10 atoms, spin-polarised): 14 s (64 k-points) and 1.9 min (576 k-points) on 4 vCPUs (Intel Xeon).", "PBEsol relaxation (10 atoms, 200 k-points, spin-polarised, 8 steps): 2.7 min on 16 vCPUs (Intel Xeon).", "PBEsol DFPT electron–phonon coupling with its ground state and Boltzmann resistivity, stopped early after an imaginary phonon, 2 runs (10 atoms, 8-point q-mesh, spin-polarised): 53 min (216 k-points) and 84 min (512 k-points) on 60 vCPUs (Intel Xeon).", "Together these used 139 vCPU-hours."]}}